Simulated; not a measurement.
{"formula": "Zn3Ga2Te6", "space_group": "C2", "property": "Bader charges", "method": {"name": "r²SCAN+rVV10, with Bader's analysis of the density", "program": "our DFT code", "known_error": "In our tests on over 100 crystals, our DFT code's and VASP's mean charges of an element differed by 0.01 e in the median, and by about 0.3 e at most, in perchlorates, where our DFT code's match a calculation with all the electrons."}, "notes": ["Sites are numbered by element in the order of the structure's list, and are given only where an element's atoms differ by 0.05 e or more.", "A Bader charge is not an oxidation state: in a salt it's usually smaller, and in an alloy it also counts how the atoms share the space.", "Our own script averages the atoms' charges, and gives any maximum of the density on a bond between two like atoms of a non-metal or metalloid to those atoms.", "The values leave out spin–orbit coupling.", "The remaining notes are on the crystal's structure and ground state.", "Without spin–orbit coupling, a narrow gap in r²SCAN+rVV10 of a compound of Sb, Te, Hg or Tl can be too wide as well as too narrow.", "With spin–orbit coupling a gap in r²SCAN+rVV10 is usually too narrow, so it needn't be nearer the real one than the gap without."], "values": {"mean_charges_e": {"Zn": 0.57, "Ga": 0.7, "Te": -0.52}, "charges_of_unlike_sites_e": {"Te1": -0.5, "Te2": -0.48, "Te3": -0.57}, "mean_basin_volumes_Å3": {"Zn": 17.0, "Ga": 18.1, "Te": 39.3}}, "structure": {"cell": {"a": 13.479, "b": 5.98, "c": 8.471, "beta": 109.04}, "sites": [["Zn", "2a", 0, 0, 0], ["Zn", "4c", 0.1613, 0.5318, 0.8235], ["Ga", "4c", 0.1656, 0.5394, 0.3376], ["Te", "4c", 0.0012, 0.7962, 0.2714], ["Te", "4c", 0.1558, 0.261, 0.5751], ["Te", "4c", 0.1664, 0.2787, 0.0827]], "relaxed_in": "r²SCAN+rVV10", "starting_structure": "a calculated one from the Materials Project"}, "ground_state": {"method": "r²SCAN+rVV10", "program": "our DFT code", "energy_above_hull_meV_per_atom": 12, "magnetic_order": "none"}, "run_times": {"this_property": ["Our DFT code, r²SCAN+rVV10 single point with Bader charges (11 atoms, 135 k-points): 23 s on 16 vCPUs (AMD EPYC)."]}}